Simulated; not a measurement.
{"material": "amorphous La₅₀Hf₂₈Nb₂₂ oxide", "family": "optical oxide films and glasses", "design": {"base": "La", "second": "Nb", "second_percent": 22, "third": "Hf", "third_percent": 28, "fourth": null, "fourth_percent": 0}, "nominal_atomic_percent": {"Hf": 9.79, "La": 17.48, "Nb": 7.69, "O": 65.03}, "method": "One cell of this glass, which learned potentials quenched from the melt and DFT then relaxed. One cell's values scatter about the glass's. Springs kept the hot anions from pairing. So fast a quench leaves more disorder than a real glass has, and the composition may really crystallise or unmix. VASP then calculated the cells in r²SCAN+rVV10 at one k-point, without spin. A learned potential proposes how the ions follow a strain or a field, and directions in which it slides are pinned. That can leave one cell's modulus a fifth too high. The moduli are Voigt's averages, an upper bound. Neighbours are counted within 1.32 times the cation's usual distance to its three nearest anions, and their means are over the cations. The mean bond length averages each kind of bond's median. The formation energy is from the elements' crystals and molecules, with no correction. The electrons' responses are plain r²SCAN's. The spectrum is of independent electrons on a finer mesh, with the empty bands raised by HSE06's shift. Tauc's line is fitted where α is 30,000 to 200,000 per cm, and no gap is given where it ends well below the cells' lowest transitions. The index is at 633 nm, from ε∞ in a finite field, with that spectrum's dispersion.", "check_against_measurements": {"summary": "Against measurements on dense films and bulk glasses of oxides and oxynitrides, this method's mean error, and its root-mean-square error in a change, were: density 1% low and 5% (45 cases); Young's modulus 18% low and 21% (29 cases); index 1% high and 3% (34 cases); dielectric constant κ 3% low and 37% (76 cases); Tauc gap 13% low and 23% (31 cases, and 1 with no value). Over amorphous materials of all sorts, they were 1% high and 2% for 50 bond lengths, and 1% high and 13% for 53 coordination numbers. No formation energy or thermal conductivity was compared.", "properties": {"density": {"bar": "met", "least_change_taken_as_resolved": "12%"}, "Young's modulus": {"bar": "missed, with an error in a change of 21% (23% among films), against a bar of 11% and 64% for predicting no change", "least_change_taken_as_resolved": "26%"}, "refractive index": {"bar": "missed, with an error in a change of 4.1% among films, against a bar of 3.5% and 19% for predicting no change", "least_change_taken_as_resolved": "7%"}, "dielectric constant κ": {"bar": "missed, with an error in a change of 37% (45% among films), against a bar of 15% and 90% for predicting no change", "least_change_taken_as_resolved": "57%"}, "Tauc gap": {"bar": "missed, with an error in a change of 23%, against a bar of 9% and 39% for predicting no change", "least_change_taken_as_resolved": "26%"}, "mean bond length": {"bar": "missed, with an error in a change of 2.7% among films, against a bar of 2% and 22% for predicting no change", "least_change_taken_as_resolved": "4%"}, "mean coordination number": {"bar": "missed, with an error in a change of 13% (15% among films), against a bar of 10% and 69% for predicting no change", "least_change_taken_as_resolved": "17%"}}}, "known_limit": "In the comparison with measurements, five of nine films with much La or Zr had a calculated κ of 1.6 to 1.8 times the measured one, though two of LaLuO₃ had a third too little. So a rise in κ that comes from adding either may not be real.", "atoms_in_the_cell": {"Hf": 10, "La": 18, "Nb": 8, "O": 67}, "density_g_per_cm3": 6.552, "youngs_modulus_gpa": 84.543, "mean_coordination": 6.444, "mean_bond_length_angstrom": 2.285, "formation_energy_ev_per_atom": -3.573, "static_dielectric_constant": 22.791, "refractive_index": 2.063, "tauc_gap_ev": 4.963, "bulk_modulus_gpa": 72.641, "shear_modulus_gpa": 32.366, "electronic_dielectric_constant": 4.113, "hse06_gap_between_levels_at_gamma_ev": 4.74, "failures": [], "structure_from_the_learned_potential": {"cubic_cell_side_angstrom": 11.571, "positions_angstrom": {"Hf": [[2.765, 4.557, 5.805], [4.172, 9.038, 9.26], [5.831, 3.165, 7.205], [11.242, 3.643, 5.987], [8.78, 7.836, 3.888], [8.647, 5.694, 7.281], [0.271, 6.824, 5.554], [10.382, 1.378, 2.857], [9.123, 2.585, 8.483], [9.66, 0.21, 10.725]], "La": [[4.42, 9.826, 4.059], [11.046, 4.818, 2.18], [6.56, 0.11, 9.392], [8.183, 3.014, 4.413], [5.717, 6.143, 4.736], [6.605, 5.962, 9.931], [0.84, 0.932, 8.524], [9.77, 10.887, 5.528], [1.728, 1.081, 4.341], [3.757, 0.024, 0.759], [4.981, 8.261, 0.942], [0.709, 9.776, 2.345], [6.829, 2.721, 0.486], [10.316, 8.611, 8.206], [3.416, 4.822, 0.351], [0.23, 4.871, 9.173], [7.748, 10.894, 2.233], [9.461, 8.253, 0.121]], "Nb": [[1.004, 2.11, 0.541], [7.261, 5.93, 1.704], [6.698, 9.573, 6.463], [3.756, 2.24, 9.74], [1.745, 9.905, 6.521], [5.0, 2.647, 3.392], [2.407, 6.764, 2.982], [1.355, 7.577, 10.95]], "O": [[2.212, 3.051, 9.107], [4.164, 7.456, 3.31], [6.003, 2.889, 5.249], [1.058, 5.113, 6.829], [10.311, 9.924, 10.286], [11.539, 10.487, 7.202], [6.846, 7.404, 3.025], [2.904, 0.553, 9.924], [7.291, 7.488, 0.279], [2.676, 7.179, 1.0], [9.188, 3.771, 6.472], [2.377, 6.37, 4.984], [8.758, 0.684, 3.9], [7.896, 10.891, 11.252], [4.791, 1.766, 8.226], [1.993, 0.282, 6.525], [5.901, 9.617, 8.27], [10.511, 6.405, 7.119], [2.805, 2.435, 0.164], [2.994, 9.733, 2.048], [4.267, 4.474, 6.998], [5.899, 11.004, 5.751], [11.301, 7.189, 9.965], [9.336, 9.128, 2.325], [8.042, 6.438, 5.409], [1.985, 5.068, 2.433], [8.445, 9.956, 7.243], [3.948, 1.095, 3.49], [1.631, 2.962, 5.554], [6.815, 4.815, 7.755], [7.888, 9.505, 4.654], [0.406, 3.919, 0.131], [2.07, 9.906, 4.675], [10.376, 8.273, 5.091], [4.797, 10.06, 10.797], [0.761, 7.514, 3.421], [0.967, 8.159, 6.897], [7.779, 4.834, 0.221], [0.489, 2.529, 2.409], [5.579, 10.305, 2.127], [2.219, 8.959, 10.101], [9.887, 0.404, 1.214], [11.382, 11.356, 3.779], [11.195, 2.871, 7.894], [4.014, 4.176, 4.179], [9.418, 3.136, 2.455], [4.908, 3.834, 10.316], [10.75, 2.08, 4.884], [3.28, 9.554, 7.466], [1.458, 0.388, 1.413], [8.257, 7.146, 8.636], [4.736, 7.35, 10.049], [8.348, 1.908, 10.334], [5.396, 5.907, 1.038], [5.572, 8.264, 5.701], [6.637, 1.832, 2.756], [9.935, 0.713, 8.714], [5.352, 1.269, 10.956], [7.41, 1.93, 7.687], [11.074, 5.121, 4.573], [2.011, 5.937, 10.32], [4.73, 3.206, 1.672], [9.152, 6.391, 2.27], [11.543, 1.296, 10.778], [0.168, 8.072, 0.79], [6.818, 4.641, 3.08], [9.354, 4.523, 9.036]]}}, "structure_relaxed_by_dft": {"cubic_cell_side_angstrom": 11.563, "positions_angstrom": {"Hf": [[2.76, 4.555, 5.799], [4.158, 9.066, 9.263], [5.823, 3.156, 7.201], [11.245, 3.634, 5.987], [8.767, 7.818, 3.894], [8.639, 5.685, 7.279], [0.276, 6.814, 5.543], [10.372, 1.382, 2.855], [9.125, 2.578, 8.482], [9.678, 0.209, 10.724]], "La": [[4.41, 9.801, 4.066], [11.037, 4.835, 2.182], [6.568, 0.109, 9.43], [8.192, 3.032, 4.416], [5.709, 6.107, 4.758], [6.585, 5.95, 9.923], [0.855, 0.929, 8.516], [9.764, 10.849, 5.513], [1.735, 1.082, 4.342], [3.775, 0.05, 0.808], [4.978, 8.26, 0.928], [0.699, 9.769, 2.334], [6.876, 2.735, 0.517], [10.302, 8.596, 8.195], [3.414, 4.829, 0.327], [0.222, 4.88, 9.157], [7.746, 10.872, 2.247], [9.448, 8.272, 0.134]], "Nb": [[1.005, 2.117, 0.547], [7.252, 5.942, 1.702], [6.677, 9.588, 6.468], [3.764, 2.242, 9.74], [1.742, 9.894, 6.512], [5.003, 2.639, 3.376], [2.404, 6.775, 2.963], [1.346, 7.568, 10.933]], "O": [[2.23, 3.076, 9.1], [4.17, 7.43, 3.315], [6.011, 2.92, 5.24], [1.046, 5.12, 6.814], [10.323, 9.92, 10.28], [11.535, 10.476, 7.206], [6.839, 7.399, 3.032], [2.885, 0.559, 9.906], [7.278, 7.5, 0.294], [2.679, 7.168, 0.977], [9.188, 3.761, 6.481], [2.368, 6.357, 4.966], [8.754, 0.696, 3.898], [7.911, 10.87, 11.274], [4.775, 1.759, 8.209], [1.995, 0.277, 6.517], [5.872, 9.67, 8.266], [10.501, 6.396, 7.118], [2.809, 2.442, 0.18], [2.977, 9.68, 2.052], [4.3, 4.506, 6.946], [5.864, 11.002, 5.731], [11.269, 7.183, 9.961], [9.35, 9.121, 2.347], [8.041, 6.382, 5.386], [2.002, 5.068, 2.434], [8.424, 9.965, 7.246], [3.938, 1.081, 3.447], [1.625, 2.951, 5.574], [6.815, 4.806, 7.745], [7.871, 9.49, 4.651], [0.406, 3.928, 0.134], [2.064, 9.892, 4.658], [10.352, 8.272, 5.104], [4.785, 10.089, 10.803], [0.732, 7.484, 3.413], [0.97, 8.143, 6.878], [7.798, 4.847, 0.218], [0.497, 2.53, 2.417], [5.566, 10.299, 2.145], [2.202, 8.963, 10.089], [9.906, 0.38, 1.219], [11.377, 11.354, 3.77], [11.193, 2.87, 7.898], [3.988, 4.136, 4.18], [9.404, 3.137, 2.434], [4.924, 3.857, 10.268], [10.733, 2.083, 4.875], [3.273, 9.54, 7.458], [1.462, 0.389, 1.406], [8.235, 7.151, 8.608], [4.738, 7.373, 10.027], [8.352, 1.893, 10.342], [5.398, 5.89, 1.012], [5.586, 8.231, 5.732], [6.636, 1.807, 2.738], [9.933, 0.705, 8.709], [5.347, 1.307, 10.968], [7.406, 1.927, 7.692], [11.046, 5.108, 4.568], [2.006, 5.936, 10.293], [4.734, 3.212, 1.667], [9.151, 6.391, 2.275], [11.532, 1.301, 10.771], [0.159, 8.011, 0.805], [6.803, 4.623, 3.048], [9.341, 4.518, 9.041]]}}, "run_times": ["melt and quench on the learned potential PET-MAD-S 1.6 (with VASP's single points, to correct its pressure), 6 runs (97 to 103 atoms): 5,830 to 15,324 s each on 4 vCPUs (AMD EPYC).", "r²SCAN+rVV10 relaxation in VASP, 6 runs (97 to 103 atoms): 399 to 1,949 s each on 16 vCPUs (AMD EPYC, Intel Xeon).", "r²SCAN response to a field in VASP, 4 runs (103 atoms): 2,314 to 6,609 s each on 16 vCPUs (AMD EPYC, Intel Xeon).", "r²SCAN response to a field in VASP (again, by damped steps, as the Born charges had missed their sum rule) (103 atoms): 7,105 s on 16 vCPUs (AMD EPYC).", "r²SCAN+rVV10 force constants in VASP, 4 runs (103 atoms): 791 to 1,951 s each on 16 vCPUs (AMD EPYC, Intel Xeon).", "r²SCAN+rVV10 elastic constants in VASP, 6 runs (97 to 103 atoms): 1,760 to 3,124 s each on 16 vCPUs (AMD EPYC).", "HSE06 levels in VASP, 4 runs (103 atoms): 394 to 792 s each on 16 vCPUs (AMD EPYC, Intel Xeon).", "r²SCAN optical spectrum in VASP, 4 runs (103 atoms): 900 to 2,115 s each on 16 vCPUs (AMD EPYC, Intel Xeon)."]}